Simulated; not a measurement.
{"formula": "TiMn2Co", "space_group": "F-43m", "property": "magnetic ground state among collinear orders", "method": {"name": "r²SCAN", "program": "dft", "known_error": "On metals of V to Ni other than oxides and halides in our tests, it told rightly whether a magnet has a net moment or is an antiferromagnet in 82 of 96, made strong magnets' net moments 14% too large on average, and gave moments to 13 of 22 that have no magnetic order. Its competing phases and elements may have used any of our builds. Put on one zero, their energies agreed within 0.13 meV per atom in nine of ten, but about one magnetic run in fifty ended in another state."}, "notes": ["The moments are spins alone, and a site's is that within a sphere whose radius is about 0.4 of its atom's shortest bond.", "A label such as Mn1 counts that element's sites, in the structure's order.", "r²SCAN puts the magnetic metals Cr, Fe and Co too low in energy beside many of their compounds, so one that has been made can seem unstable, most of all where that element is among its competing phases.", "r²SCAN can give a metal moments that are too large, or that the real one lacks, and can choose the wrong order.", "r²SCAN's large moments on Mn made several metals' volumes over 5% too large in our tests."], "caution": "Some of these results are doubtful; see the notes after them.", "structure": {"cell": {"a": 5.989}, "sites": [["Ti", "4a", 0, 0, 0], ["Mn", "4b", 0.5, 0.5, 0.5], ["Mn", "4c", 0.25, 0.25, 0.25], ["Co", "4d", 0.75, 0.75, 0.75]], "relaxed_in": "r²SCAN", "starting_structure": "a calculated one from the Open Quantum Materials Database"}, "values": {"magnetic_order": "ferrimagnetic", "kind_of_order_is_decided_in_this_method": true, "net_moment_μB_per_formula_unit": 1.0, "magnetisation_T": 0.22, "site_moments_μB": {"Ti": -0.09, "Mn1": 3.46, "Mn2": -3.53, "Co": 1.28}, "spin_polarisation_at_fermi_level_percent": -99, "whole_band_gap_of_the_insulating_spin_eV": 0.37, "list_of_orders": [{"order": "the ground state's order (spins opposed in all of the Mn1–Mn2 pairs at 2.63 Å, none of the Co–Mn1 pairs at 2.63 Å and all of the Co–Mn2 pairs at 3.03 Å)", "energy_meV_per_magnetic_atom": -35}, {"order": "parallel spins on Mn1, Mn2 and Co with Ti opposed (1.8 μB on Co)", "energy_meV_per_magnetic_atom": 0}, {"order": "spins opposed in 3/4 of the Mn1–Mn2 pairs at 2.63 Å, 1/4 of the Co–Mn1 pairs at 2.63 Å and half of the Co–Mn2 pairs at 3.03 Å (1.6 μB on Co)", "energy_meV_per_magnetic_atom": 22}]}, "ground_state": {"method": "r²SCAN", "program": "dft", "energy_above_hull_meV_per_atom": 105}, "notes_on_the_results": {"notes": ["By their coarse meshes of k-points, the list's energies can be several meV off.", "The polarisation is averaged over about 0.1 eV, and is negative since it favours the minority spin.", "Spins are opposed in all of the Mn1–Mn2 pairs at 2.59 Å and in all of the Co–Mn2 pairs at 2.99 Å.", "This is the lowest state found from 11 collinear starts. The list's distances and energies, per Mn or Co atom, are from rougher runs with fewer k-points, on the structure relaxed from parallel spins. With the two compared states relaxed and with the full k-points, this state lies 43 meV per Mn or Co atom below the state whose large Mn and Co spins are parallel. The list leaves out further states, from +82 up.", "It is a half-metal, with its gap in the majority spin."]}}